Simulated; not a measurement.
{"formula": "HfZrC", "space_group": "C2/m", "property": "optical response and colour of a metal", "method": {"name": "r²SCAN", "program": "dft", "known_error": "In our tests on 21 metals, its reflectance near 633 nm missed the measured one by 4 percentage points in the median, but by 19 to 28 in copper, TiN and AuAl₂, and in an earlier test by 38 in VN."}, "notes": ["The spectrum is that of independent particles, without local fields or spin–orbit coupling. The free electrons' damping isn't calculated, but taken as 0.1 eV. The transitions between bands are smeared by 0.1 eV, and their lifetimes, which would smooth peaks and dips, are left out.", "A reflectance is a flat surface's at normal incidence, and the colour is that of its mirror reflection in daylight. They and ε are means over polarisations. The film is free-standing and has that mean ε, and the sunlight is AM1.5G. The sphere is far smaller than the wavelength, and a value for a range is a mean over photon energy. The dip is the lowest clear local minimum from 390 to 750 nm, and its place is only rough.", "The lowest plasmon is taken as the first energy at which ε₁ rises through zero with an ε₂ under 2, or under 5 if that zero is sharp. The strongest peak of energy loss can lie far higher. Over 8 eV ε₁ often grazes zero, so the plasmon can be many eV wide, and another zero could have counted. Its energy hasn't been tested against measurement."], "structure": {"cell": {"a": 10.795, "b": 3.311, "c": 5.738, "beta": 100.23}, "sites": [["Hf", "4i", 0.1162, 0, 0.3722], ["Zr", "4i", 0.3817, 0, 0.1271], ["C", "2a", 0, 0, 0], ["C", "2d", 0, 0.5, 0.5]], "relaxed_in": "r²SCAN", "starting_structure": "a calculated one from the Alexandria database"}, "values": {"unscreened_plasma_energy_of_free_electrons_eV": 3.87, "least_unscreened_plasma_energy_over_polarisations_eV": 3.17, "polarisation_of_plasmon_and_onset": "in the direction in which the crystal conducts best", "lowest_plasmon_eV": 17.38, "interband_onset_eV": null, "reflectance_percent": {"450 nm": 34, "550 nm": 44, "633 nm": 50, "650 nm": 52}, "permittivity_at_633_nm": {"ε1": -2.1, "ε2": 13}, "dip_in_reflectance": {"wavelength_nm": 440, "reflectance_percent": 34}, "interband_ε2": {"0.5 eV": 27, "0.75 eV": 28, "1 eV": 27, "1.25 eV": 24, "1.5 eV": 19, "2 eV": 13, "3 eV": 8.5, "5 eV": 8.4}, "plasmonic_quality_−ε1/ε2_at_633_nm": 0.15, "colour_CIELAB": {"L*": 72, "a*": 1, "b*": 10, "C*": 10}, "sunlight_absorbed_by_an_opaque_piece_percent": 48, "daylight_through_a_10_nm_film_percent": 37, "width_of_hyperbolic_range_eV": 0.0, "absorption_of_a_small_sphere_in_water_um2_per_um3": {"400 to 700 nm": 20, "700 to 1350 nm": 6.6}, "mean_interband_ε2_from_800_to_2500_nm": 25}, "ground_state": {"method": "r²SCAN", "program": "dft", "energy_above_hull_meV_per_atom": 41, "magnetic_order": "none"}, "notes_on_the_results": {"notes": ["The free electrons' plasma energy is 3.87 eV (4.2 along c, 4.1 along b and 3.2 perpendicular to the bc plane). The plasmon is given for light polarised in the direction in which the crystal conducts best. That polarisation's ε₁ first rises through zero at 2.05 eV, but with an ε₂ of 10 that is too damped to count as a plasmon. The lowest zero that is sharp, or has little loss, is the plasmon at 17.38 eV.", "Up to 8 eV, the mean ε₂ of the transitions between bands has local peaks of 10 at 4.3 eV and 9.0 at 7.1 eV. For light polarised in the direction in which the crystal conducts best, the ε₂ of the transitions between bands is already over 1 at 0.3 eV, the lowest energy that is looked at, so no onset is given. A clear window, in which it stays under 1 just above the plasmon, is looked for only where the plasmon lies under 5 eV.", "At 633 nm, depending on the polarisation, the reflectance runs from 46 to 56%, a contrast of 10 points.", "The absorption of a small sphere of it in water has no strong, clear peak between 0.5 and 5 eV, but rises to 49 μm² per μm³ by 5 eV. The sphere's plasmon needs ε₁ near −3.5 and a small ε₂.", "From 0.58 eV to 1.73 eV, ε₁ is negative for one polarisation and positive for another, and that is the widest of several such stretches. But to count as hyperbolic it has to be larger in size than ε₂ in both, and no such range is 0.05 eV wide. Within that stretch it comes nearest at 0.67 eV, where ε is −17 + 41i along b and 7.8 + 19i perpendicular to the bc plane."]}, "run_times": {"this_property": ["r²SCAN single point with independent-particle optics (6 atoms, 648 k-points, 51 empty bands): 55 min on 4 vCPUs (AMD EPYC)."]}}